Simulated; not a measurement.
{"material": "amorphous Sn₀.₆Hf₀.₄O₁.₄₅N₀.₃₆ on GaN", "family": "amorphous insulators on GaN and silicon carbide", "design": {"channel": "GaN", "host": "Sn", "guest": "Hf", "share": 0.4, "nitrogen": 0.2}, "what": "one periodic stack of amorphous Sn₀.₆Hf₀.₄O₁.₄₅N₀.₃₆ and GaN(0001), with two interfaces", "formula": "Ga120Hf16Sn24H18N136O65", "method": "Quenched from the melt with the learned potential PET-MAD, and partly relaxed in r²SCAN with the channel's inner planes held. The barriers use this stack's line-up, HSE06 edges for the channel, and dielectric-dependent PBE0 edges for the vibrating glass. The channel is two mirrored halves, whose backs are capped with hydrogen and face each other across a gap.", "check_against_measurements": {"summary": "Barriers for holes were compared with 18 photoemission values from three groups, mostly of simple oxides on GaN. A change of insulator within one group's values was 0.63 eV off, against 1.03 eV for predicting no change, but among the metal oxides alone it was hardly better than predicting no change. Barriers for electrons failed the same check (1.6 eV off, no better than no change), and oxynitrides, the interface's own dipole and the other properties are unchecked.", "properties": {"barrier for holes": {"bar": "missed, with an error in a change of 0.63 eV, where 0.5 was allowed and predicting no change gives 1.03", "least_change_taken_as_resolved": "0.65 eV"}}, "failed": {"barrier for electrons": "an error in a change of 1.63 eV, against a bar of 0.50 and 1.60 for predicting no change"}}, "caveats": ["By our own rule, a cell is partly crystallised if its cations' strongest Bragg peak is over half a perfect crystal's. Glassy ones have 0.15 to 0.4 of it, and some lie between.", "The hybrid's gaps of these glasses can miss those of real films by about 2 eV either way. Silica's is 9.9 eV against a measured 8.9 (Afanas'ev and Stesmans, 2000), and MgO's barriers on GaN are 2.3 eV for holes and 0.1 for electrons, against a measured 1.2 and 2.8 (Supardan and colleagues, 2019)."], "caution": "Some of these results are doubtful; see the notes after them.", "quench_ps": 13.8, "partly_crystallised": false, "strongest_bragg_peak_of_the_cations": 0.251, "barriers_ev": {"electrons": -0.077, "holes": -0.379}, "r2scan_gap_at_one_k_point_ev": 1.896, "largest_force_left_ev_angstrom": 0.125, "structure_from_learned_potential": {"lattice_angstrom": [[9.567, 5.524, 0.0], [-9.567, 5.524, 0.0], [0.0, 0.0, 47.262]], "sites_fractional": [["Ga", 0.999, 0.4998, 0.5949], ["Ga", 0.166, 0.8341, 0.5907], ["Ga", 0.9967, 0.9983, 0.5928], ["Ga", 0.1645, 0.3313, 0.595], ["Ga", 0.332, 0.6671, 0.5946], ["Ga", 0.3304, 0.1682, 0.5933], ["Ga", 0.499, 0.5039, 0.5939], ["Ga", 0.6673, 0.8381, 0.5922], ["Ga", 0.4989, 0.0016, 0.594], ["Ga", 0.6594, 0.3359, 0.5961], ["Ga", 0.832, 0.6654, 0.59], ["Ga", 0.8313, 0.1687, 0.594], ["N", 0.1645, 0.6652, 0.5798], ["N", 0.3339, 0.0026, 0.5798], ["N", 0.1643, 0.166, 0.5799], ["N", 0.3311, 0.4996, 0.5805], ["N", 0.4977, 0.8344, 0.5802], ["N", 0.4963, 0.3359, 0.5802], ["N", 0.6652, 0.6693, 0.5794], ["N", 0.8319, 0.0039, 0.5792], ["N", 0.6642, 0.1697, 0.581], ["N", 0.8311, 0.4963, 0.58], ["N", 0.9989, 0.8337, 0.5785], ["N", 0.9983, 0.3341, 0.5803], ["Ga", 0.1662, 0.6654, 0.5388], ["Ga", 0.3342, 0.001, 0.5386], ["Ga", 0.1666, 0.1671, 0.5389], ["Ga", 0.3328, 0.4996, 0.5393], ["Ga", 0.4991, 0.8333, 0.539], ["Ga", 0.5001, 0.3339, 0.5391], ["Ga", 0.6656, 0.6667, 0.5383], ["Ga", 0.8333, 0.0011, 0.5385], ["Ga", 0.6666, 0.1675, 0.5395], ["Ga", 0.8332, 0.4981, 0.5389], ["Ga", 0.0001, 0.834, 0.5379], ["Ga", 0.9999, 0.3335, 0.5393], ["N", 0.0, 0.5, 0.5252], ["N", 0.1667, 0.8333, 0.5252], ["N", 0.0, 0.0, 0.5252], ["N", 0.1667, 0.3333, 0.5252], ["N", 0.3333, 0.6667, 0.5252], ["N", 0.3333, 0.1667, 0.5252], ["N", 0.5, 0.5, 0.5252], ["N", 0.6667, 0.8333, 0.5252], ["N", 0.5, 0.0, 0.5252], ["N", 0.6667, 0.3333, 0.5252], ["N", 0.8333, 0.6667, 0.5252], ["N", 0.8333, 0.1667, 0.5252], ["Ga", 0.0, 0.5, 0.4838], ["Ga", 0.1667, 0.8333, 0.4838], ["Ga", 0.0, 0.0, 0.4838], ["Ga", 0.1667, 0.3333, 0.4838], ["Ga", 0.3333, 0.6667, 0.4838], ["Ga", 0.3333, 0.1667, 0.4838], ["Ga", 0.5, 0.5, 0.4838], ["Ga", 0.6667, 0.8333, 0.4838], ["Ga", 0.5, 0.0, 0.4838], ["Ga", 0.6667, 0.3333, 0.4838], ["Ga", 0.8333, 0.6667, 0.4838], ["Ga", 0.8333, 0.1667, 0.4838], ["N", 0.1667, 0.6667, 0.4702], ["N", 0.3333, 1.0, 0.4702], ["N", 0.1667, 0.1667, 0.4702], ["N", 0.3333, 0.5, 0.4702], ["N", 0.5, 0.8333, 0.4702], ["N", 0.5, 0.3333, 0.4702], ["N", 0.6667, 0.6667, 0.4702], ["N", 0.8333, 1.0, 0.4702], ["N", 0.6667, 0.1667, 0.4702], ["N", 0.8333, 0.5, 0.4702], ["N", 0.0, 0.8333, 0.4702], ["N", 1.0, 0.3333, 0.4702], ["Ga", 0.1667, 0.6667, 0.4288], ["Ga", 0.3333, 1.0, 0.4288], ["Ga", 0.1667, 0.1667, 0.4288], ["Ga", 0.3333, 0.5, 0.4288], ["Ga", 0.5, 0.8333, 0.4288], ["Ga", 0.5, 0.3333, 0.4288], ["Ga", 0.6667, 0.6667, 0.4288], ["Ga", 0.8333, 1.0, 0.4288], ["Ga", 0.6667, 0.1667, 0.4288], ["Ga", 0.8333, 0.5, 0.4288], ["Ga", 0.0, 0.8333, 0.4288], ["Ga", 1.0, 0.3333, 0.4288], ["N", 0.0, 0.5, 0.4153], ["N", 0.1667, 0.8333, 0.4153], ["N", 0.0, 0.0, 0.4153], ["N", 0.1667, 0.3333, 0.4153], ["N", 0.3333, 0.6667, 0.4153], ["N", 0.3333, 0.1667, 0.4153], ["N", 0.5, 0.5, 0.4153], ["N", 0.6667, 0.8333, 0.4153], ["N", 0.5, 0.0, 0.4153], ["N", 0.6667, 0.3333, 0.4153], ["N", 0.8333, 0.6667, 0.4153], ["N", 0.8333, 0.1667, 0.4153], ["Ga", 0.0, 0.5, 0.3739], ["Ga", 0.1667, 0.8333, 0.3739], ["Ga", 0.0, 0.0, 0.3739], ["Ga", 0.1667, 0.3333, 0.3739], ["Ga", 0.3333, 0.6667, 0.3739], ["Ga", 0.3333, 0.1667, 0.3739], ["Ga", 0.5, 0.5, 0.3739], ["Ga", 0.6667, 0.8333, 0.3739], ["Ga", 0.5, 0.0, 0.3739], ["Ga", 0.6667, 0.3333, 0.3739], ["Ga", 0.8333, 0.6667, 0.3739], ["Ga", 0.8333, 0.1667, 0.3739], ["N", 0.1667, 0.6667, 0.3603], ["N", 0.3333, 1.0, 0.3603], ["N", 0.1667, 0.1667, 0.3603], ["N", 0.3333, 0.5, 0.3603], ["N", 0.5, 0.8333, 0.3603], ["N", 0.5, 0.3333, 0.3603], ["N", 0.6667, 0.6667, 0.3603], ["N", 0.8333, 1.0, 0.3603], ["N", 0.6667, 0.1667, 0.3603], ["N", 0.8333, 0.5, 0.3603], ["N", 0.0, 0.8333, 0.3603], ["N", 1.0, 0.3333, 0.3603], ["H", 0.3333, 1.0, 0.3387], ["H", 0.1667, 0.1667, 0.3387], ["H", 0.3333, 0.5, 0.3387], ["H", 0.5, 0.8333, 0.3387], ["H", 0.6667, 0.6667, 0.3387], ["H", 0.6667, 0.1667, 0.3387], ["H", 0.8333, 0.5, 0.3387], ["H", 0.0, 0.8333, 0.3387], ["H", 1.0, 0.3333, 0.3387], ["Ga", 0.0029, 0.498, 0.9983], ["Ga", 0.1661, 0.8309, 0.0074], ["Ga", 0.9983, 0.9957, 0.0009], ["Ga", 0.1652, 0.3314, 0.9975], ["Ga", 0.3387, 0.6661, 0.0001], ["Ga", 0.3319, 0.1642, 0.9998], ["Ga", 0.5007, 0.4974, 0.9992], ["Ga", 0.666, 0.8332, 0.999], ["Ga", 0.4948, 0.9957, 0.0003], ["Ga", 0.6717, 0.331, 0.9999], ["Ga", 0.8315, 0.6602, 0.0003], ["Ga", 0.8365, 0.1652, 0.0011], ["N", 0.1701, 0.6653, 0.0135], ["N", 0.3314, 1.0, 0.0147], ["N", 0.1669, 0.166, 0.0133], ["N", 0.3332, 0.4962, 0.0129], ["N", 0.5012, 0.8333, 0.0138], ["N", 0.5025, 0.3302, 0.0129], ["N", 0.664, 0.6657, 0.0134], ["N", 0.8306, 0.9964, 0.0144], ["N", 0.6645, 0.1614, 0.013], ["N", 0.8367, 0.4964, 0.0139], ["N", 0.998, 0.8279, 0.0147], ["N", 0.0031, 0.3331, 0.0141], ["Ga", 0.1668, 0.6642, 0.0554], ["Ga", 0.3347, 0.0019, 0.056], ["Ga", 0.1668, 0.1674, 0.0544], ["Ga", 0.3331, 0.4985, 0.0543], ["Ga", 0.5008, 0.8332, 0.0548], ["Ga", 0.5008, 0.3335, 0.0544], ["Ga", 0.6658, 0.6667, 0.0545], ["Ga", 0.8323, 0.9993, 0.055], ["Ga", 0.6669, 0.1664, 0.0546], ["Ga", 0.8341, 0.4994, 0.0547], ["Ga", 0.998, 0.8327, 0.056], ["Ga", 0.0012, 0.3335, 0.0547], ["N", 0.0, 0.5, 0.0685], ["N", 0.1667, 0.8333, 0.0685], ["N", 0.0, 0.0, 0.0685], ["N", 0.1667, 0.3333, 0.0685], ["N", 0.3333, 0.6667, 0.0685], ["N", 0.3333, 0.1667, 0.0685], ["N", 0.5, 0.5, 0.0685], ["N", 0.6667, 0.8333, 0.0685], ["N", 0.5, 0.0, 0.0685], ["N", 0.6667, 0.3333, 0.0685], ["N", 0.8333, 0.6667, 0.0685], ["N", 0.8333, 0.1667, 0.0685], ["Ga", 0.0, 0.5, 0.1099], ["Ga", 0.1667, 0.8333, 0.1099], ["Ga", 0.0, 0.0, 0.1099], ["Ga", 0.1667, 0.3333, 0.1099], ["Ga", 0.3333, 0.6667, 0.1099], ["Ga", 0.3333, 0.1667, 0.1099], ["Ga", 0.5, 0.5, 0.1099], ["Ga", 0.6667, 0.8333, 0.1099], ["Ga", 0.5, 0.0, 0.1099], ["Ga", 0.6667, 0.3333, 0.1099], ["Ga", 0.8333, 0.6667, 0.1099], ["Ga", 0.8333, 0.1667, 0.1099], ["N", 0.1667, 0.6667, 0.1235], ["N", 0.3333, 1.0, 0.1235], ["N", 0.1667, 0.1667, 0.1235], ["N", 0.3333, 0.5, 0.1235], ["N", 0.5, 0.8333, 0.1235], ["N", 0.5, 0.3333, 0.1235], ["N", 0.6667, 0.6667, 0.1235], ["N", 0.8333, 1.0, 0.1235], ["N", 0.6667, 0.1667, 0.1235], ["N", 0.8333, 0.5, 0.1235], ["N", 0.0, 0.8333, 0.1235], ["N", 1.0, 0.3333, 0.1235], ["Ga", 0.1667, 0.6667, 0.1649], ["Ga", 0.3333, 1.0, 0.1649], ["Ga", 0.1667, 0.1667, 0.1649], ["Ga", 0.3333, 0.5, 0.1649], ["Ga", 0.5, 0.8333, 0.1649], ["Ga", 0.5, 0.3333, 0.1649], ["Ga", 0.6667, 0.6667, 0.1649], ["Ga", 0.8333, 1.0, 0.1649], ["Ga", 0.6667, 0.1667, 0.1649], ["Ga", 0.8333, 0.5, 0.1649], ["Ga", 0.0, 0.8333, 0.1649], ["Ga", 1.0, 0.3333, 0.1649], ["N", 0.0, 0.5, 0.1784], ["N", 0.1667, 0.8333, 0.1784], ["N", 0.0, 0.0, 0.1784], ["N", 0.1667, 0.3333, 0.1784], ["N", 0.3333, 0.6667, 0.1784], ["N", 0.3333, 0.1667, 0.1784], ["N", 0.5, 0.5, 0.1784], ["N", 0.6667, 0.8333, 0.1784], ["N", 0.5, 0.0, 0.1784], ["N", 0.6667, 0.3333, 0.1784], ["N", 0.8333, 0.6667, 0.1784], ["N", 0.8333, 0.1667, 0.1784], ["Ga", 0.0, 0.5, 0.2198], ["Ga", 0.1667, 0.8333, 0.2198], ["Ga", 0.0, 0.0, 0.2198], ["Ga", 0.1667, 0.3333, 0.2198], ["Ga", 0.3333, 0.6667, 0.2198], ["Ga", 0.3333, 0.1667, 0.2198], ["Ga", 0.5, 0.5, 0.2198], ["Ga", 0.6667, 0.8333, 0.2198], ["Ga", 0.5, 0.0, 0.2198], ["Ga", 0.6667, 0.3333, 0.2198], ["Ga", 0.8333, 0.6667, 0.2198], ["Ga", 0.8333, 0.1667, 0.2198], ["N", 0.1667, 0.6667, 0.2334], ["N", 0.3333, 1.0, 0.2334], ["N", 0.1667, 0.1667, 0.2334], ["N", 0.3333, 0.5, 0.2334], ["N", 0.5, 0.8333, 0.2334], ["N", 0.5, 0.3333, 0.2334], ["N", 0.6667, 0.6667, 0.2334], ["N", 0.8333, 1.0, 0.2334], ["N", 0.6667, 0.1667, 0.2334], ["N", 0.8333, 0.5, 0.2334], ["N", 0.0, 0.8333, 0.2334], ["N", 1.0, 0.3333, 0.2334], ["H", 0.3333, 1.0, 0.2549], ["H", 0.1667, 0.1667, 0.2549], ["H", 0.3333, 0.5, 0.2549], ["H", 0.5, 0.8333, 0.2549], ["H", 0.6667, 0.6667, 0.2549], ["H", 0.6667, 0.1667, 0.2549], ["H", 0.8333, 0.5, 0.2549], ["H", 0.0, 0.8333, 0.2549], ["H", 1.0, 0.3333, 0.2549], ["Sn", 0.0784, 0.4778, 0.7584], ["Sn", 0.9569, 0.0223, 0.8285], ["Hf", 0.6631, 0.4755, 0.9371], ["O", 0.3316, 0.1538, 0.9604], ["O", 0.4972, 0.4664, 0.9599], ["Hf", 0.1639, 0.2946, 0.709], ["Sn", 0.3608, 0.5119, 0.8681], ["O", 0.4414, 0.762, 0.7951], ["Hf", 0.1139, 0.1718, 0.7696], ["N", 0.7963, 0.5415, 0.8442], ["O", 0.6702, 0.8435, 0.6315], ["O", 0.37, 0.8994, 0.8487], ["O", 0.2391, 0.8992, 0.789], ["N", 0.8567, 0.0947, 0.8542], ["Sn", 0.6795, 0.6244, 0.8312], ["O", 0.3591, 0.6706, 0.9613], ["O", 0.3385, 0.1651, 0.6327], ["N", 0.649, 0.3442, 0.6357], ["O", 0.6848, 0.1274, 0.741], ["O", 0.029, 0.3201, 0.6851], ["O", 0.4428, 0.9623, 0.9628], ["Sn", 0.3277, 0.3184, 0.9359], ["O", 0.7369, 0.4719, 0.7472], ["O", 0.4237, 0.1625, 0.6818], ["O", 0.9772, 0.9832, 0.6307], ["O", 0.4719, 0.6363, 0.7403], ["O", 0.4902, 0.9916, 0.6338], ["O", 0.3339, 0.4773, 0.9104], ["O", 0.4839, 0.2943, 0.9177], ["O", 0.3261, 0.6619, 0.6331], ["O", 0.7924, 0.4347, 0.9095], ["Sn", 0.1761, 0.4988, 0.6527], ["Sn", 0.527, 0.1087, 0.711], ["O", 0.9823, 0.1493, 0.7347], ["Sn", 0.8449, 0.1827, 0.7128], ["O", 0.6084, 0.537, 0.6837], ["Sn", 0.2697, 0.7792, 0.7119], ["Sn", 0.0491, 0.9307, 0.7045], ["O", 0.1081, 0.7052, 0.8402], ["Hf", 0.2928, 0.7819, 0.8145], ["O", 0.9331, 0.7741, 0.7326], ["Sn", 0.8207, 0.8066, 0.9419], ["O", 0.1684, 0.3332, 0.8607], ["O", 0.3455, 0.393, 0.6869], ["O", 0.3737, 0.9546, 0.736], ["Hf", 0.7022, 0.7007, 0.6552], ["N", 0.1174, 0.1173, 0.6874], ["Hf", 0.9941, 0.134, 0.9386], ["N", 0.1668, 0.8476, 0.6845], ["N", 0.8034, 0.6381, 0.9618], ["O", 0.7326, 0.6398, 0.9083], ["Hf", 0.9528, 0.5479, 0.8174], ["O", 0.8211, 0.1636, 0.6341], ["O", 0.0967, 0.0113, 0.8527], ["Hf", 0.9957, 0.6995, 0.6548], ["Hf", 0.8945, 0.5713, 0.7233], ["Hf", 0.4975, 0.8441, 0.9335], ["N", 0.1513, 0.5673, 0.7978], ["Hf", 0.3768, 0.0967, 0.7701], ["O", 0.8595, 0.1817, 0.9625], ["Sn", 0.8569, 0.6001, 0.8838], ["O", 0.507, 0.229, 0.7396], ["O", 0.9149, 0.3829, 0.7298], ["N", 0.1056, 0.661, 0.7393], ["O", 0.3473, 0.4774, 0.8192], ["O", 0.4536, 0.9195, 0.6866], ["Hf", 0.6324, 0.9619, 0.6615], ["Sn", 0.4648, 0.593, 0.7008], ["Sn", 0.2367, 0.7741, 0.8772], ["O", 0.8372, 0.6707, 0.6291], ["O", 0.2779, 0.9798, 0.9041], ["Sn", 0.8079, 0.3405, 0.6551], ["O", 0.551, 0.1795, 0.792], ["Sn", 0.3249, 0.9935, 0.6548], ["N", 0.0266, 0.4956, 0.9592], ["O", 0.1643, 0.1677, 0.912], ["O", 0.6571, 0.8353, 0.9585], ["Sn", 0.4863, 0.3475, 0.658], ["O", 0.0452, 0.2152, 0.8061], ["N", 0.9773, 0.9779, 0.9624], ["O", 0.8733, 0.1828, 0.9108], ["O", 0.9725, 0.4003, 0.8437], ["O", 0.8258, 0.0302, 0.6811], ["N", 0.1675, 0.3294, 0.9566], ["O", 0.5831, 0.8087, 0.8992], ["O", 0.0441, 0.4385, 0.9053], ["Sn", 0.144, 0.412, 0.8225], ["O", 0.0472, 0.7595, 0.8928], ["Sn", 0.7556, 0.9258, 0.8797], ["O", 0.8899, 0.7823, 0.6771], ["Hf", 0.428, 0.5908, 0.7816], ["O", 0.2981, 0.7274, 0.9138], ["N", 0.1537, 0.3212, 0.6348], ["Sn", 0.7008, 0.2937, 0.7647], ["O", 0.8861, 0.3896, 0.7855], ["O", 0.5605, 0.0342, 0.9158], ["N", 0.701, 0.1791, 0.6839], ["O", 0.6959, 0.3318, 0.9601], ["O", 0.2746, 0.6015, 0.6923], ["Hf", 0.1976, 0.5301, 0.9357], ["Sn", 0.4345, 0.0953, 0.9312], ["O", 0.8845, 0.5287, 0.6821], ["Sn", 0.0487, 0.8369, 0.7699], ["N", 0.9033, 0.9384, 0.9076], ["Hf", 0.8697, 0.3426, 0.9368], ["O", 0.7854, 0.8275, 0.8441], ["O", 0.1659, 0.84, 0.6299], ["O", 0.9264, 0.6731, 0.7916], ["O", 0.5487, 0.5486, 0.8632], ["N", 0.2026, 0.3845, 0.7532], ["O", 0.5253, 0.5217, 0.6331], ["O", 0.2783, 0.6262, 0.8563], ["N", 0.9988, 0.508, 0.6366], ["O", 0.2946, 0.2076, 0.7831], ["Hf", 0.1027, 0.9811, 0.8924], ["O", 0.6096, 0.6187, 0.7938], ["Sn", 0.0011, 0.1392, 0.6543], ["Sn", 0.974, 0.2825, 0.8754], ["O", 0.594, 0.7718, 0.6809], ["O", 0.1496, 0.0173, 0.7449], ["O", 0.9873, 0.9681, 0.79]]}, "structure_after_r2scan": {"lattice_angstrom": [[9.567, 5.524, 0.0], [-9.567, 5.524, 0.0], [0.0, 0.0, 47.262]], "sites_fractional": [["Ga", 0.0029, 0.5036, 0.5949], ["Ga", 0.1696, 0.8379, 0.591], ["Ga", 0.9994, 0.0013, 0.5927], ["Ga", 0.1672, 0.3343, 0.5948], ["Ga", 0.3342, 0.6695, 0.5947], ["Ga", 0.3334, 0.1716, 0.5935], ["Ga", 0.5021, 0.5079, 0.594], ["Ga", 0.6698, 0.8416, 0.592], ["Ga", 0.5019, 0.0049, 0.5938], ["Ga", 0.6622, 0.3388, 0.5958], ["Ga", 0.8353, 0.6682, 0.5901], ["Ga", 0.8329, 0.1715, 0.594], ["N", 0.1677, 0.6689, 0.5799], ["N", 0.3369, 0.0062, 0.5799], ["N", 0.1671, 0.1688, 0.58], ["N", 0.3338, 0.5026, 0.5806], ["N", 0.4998, 0.8369, 0.5804], ["N", 0.499, 0.3394, 0.5803], ["N", 0.6688, 0.673, 0.5796], ["N", 0.8349, 0.0072, 0.5793], ["N", 0.6663, 0.1726, 0.5807], ["N", 0.8343, 0.4995, 0.5801], ["N", 0.002, 0.8367, 0.5787], ["N", 0.0006, 0.3368, 0.5805], ["Ga", 0.1665, 0.6659, 0.5388], ["Ga", 0.3345, 0.0015, 0.5386], ["Ga", 0.167, 0.1675, 0.5389], ["Ga", 0.3331, 0.5, 0.5393], ["Ga", 0.4993, 0.8335, 0.539], ["Ga", 0.5003, 0.3343, 0.5391], ["Ga", 0.6661, 0.6671, 0.5384], ["Ga", 0.8338, 0.0016, 0.5385], ["Ga", 0.6669, 0.1678, 0.5393], ["Ga", 0.8336, 0.4986, 0.5389], ["Ga", 0.0005, 0.8343, 0.5379], ["Ga", 0.0002, 0.3338, 0.5393], ["N", 0.0, 0.5, 0.5252], ["N", 0.1667, 0.8333, 0.5252], ["N", 0.0, 0.0, 0.5252], ["N", 0.1667, 0.3333, 0.5252], ["N", 0.3333, 0.6667, 0.5252], ["N", 0.3333, 0.1667, 0.5252], ["N", 0.5, 0.5, 0.5252], ["N", 0.6667, 0.8333, 0.5252], ["N", 0.5, 0.0, 0.5252], ["N", 0.6667, 0.3333, 0.5252], ["N", 0.8333, 0.6667, 0.5252], ["N", 0.8333, 0.1667, 0.5252], ["Ga", 0.0, 0.5, 0.4838], ["Ga", 0.1667, 0.8333, 0.4838], ["Ga", 0.0, 0.0, 0.4838], ["Ga", 0.1667, 0.3333, 0.4838], ["Ga", 0.3333, 0.6667, 0.4838], ["Ga", 0.3333, 0.1667, 0.4838], ["Ga", 0.5, 0.5, 0.4838], ["Ga", 0.6667, 0.8333, 0.4838], ["Ga", 0.5, 0.0, 0.4838], ["Ga", 0.6667, 0.3333, 0.4838], ["Ga", 0.8333, 0.6667, 0.4838], ["Ga", 0.8333, 0.1667, 0.4838], ["N", 0.1667, 0.6667, 0.4702], ["N", 0.3333, 1.0, 0.4702], ["N", 0.1667, 0.1667, 0.4702], ["N", 0.3333, 0.5, 0.4702], ["N", 0.5, 0.8333, 0.4702], ["N", 0.5, 0.3333, 0.4702], ["N", 0.6667, 0.6667, 0.4702], ["N", 0.8333, 1.0, 0.4702], ["N", 0.6667, 0.1667, 0.4702], ["N", 0.8333, 0.5, 0.4702], ["N", 0.0, 0.8333, 0.4702], ["N", 1.0, 0.3333, 0.4702], ["Ga", 0.1667, 0.6667, 0.4288], ["Ga", 0.3333, 1.0, 0.4288], ["Ga", 0.1667, 0.1667, 0.4288], ["Ga", 0.3333, 0.5, 0.4288], ["Ga", 0.5, 0.8333, 0.4288], ["Ga", 0.5, 0.3333, 0.4288], ["Ga", 0.6667, 0.6667, 0.4288], ["Ga", 0.8333, 1.0, 0.4288], ["Ga", 0.6667, 0.1667, 0.4288], ["Ga", 0.8333, 0.5, 0.4288], ["Ga", 0.0, 0.8333, 0.4288], ["Ga", 1.0, 0.3333, 0.4288], ["N", 0.0, 0.5, 0.4153], ["N", 0.1667, 0.8333, 0.4153], ["N", 0.0, 0.0, 0.4153], ["N", 0.1667, 0.3333, 0.4153], ["N", 0.3333, 0.6667, 0.4153], ["N", 0.3333, 0.1667, 0.4153], ["N", 0.5, 0.5, 0.4153], ["N", 0.6667, 0.8333, 0.4153], ["N", 0.5, 0.0, 0.4153], ["N", 0.6667, 0.3333, 0.4153], ["N", 0.8333, 0.6667, 0.4153], ["N", 0.8333, 0.1667, 0.4153], ["Ga", 0.0, 0.5, 0.3739], ["Ga", 0.1667, 0.8333, 0.3739], ["Ga", 0.0, 0.0, 0.3739], ["Ga", 0.1667, 0.3333, 0.3739], ["Ga", 0.3333, 0.6667, 0.3739], ["Ga", 0.3333, 0.1667, 0.3739], ["Ga", 0.5, 0.5, 0.3739], ["Ga", 0.6667, 0.8333, 0.3739], ["Ga", 0.5, 0.0, 0.3739], ["Ga", 0.6667, 0.3333, 0.3739], ["Ga", 0.8333, 0.6667, 0.3739], ["Ga", 0.8333, 0.1667, 0.3739], ["N", 0.1667, 0.6667, 0.3603], ["N", 0.3333, 1.0, 0.3603], ["N", 0.1667, 0.1667, 0.3603], ["N", 0.3333, 0.5, 0.3603], ["N", 0.5, 0.8333, 0.3603], ["N", 0.5, 0.3333, 0.3603], ["N", 0.6667, 0.6667, 0.3603], ["N", 0.8333, 1.0, 0.3603], ["N", 0.6667, 0.1667, 0.3603], ["N", 0.8333, 0.5, 0.3603], ["N", 0.0, 0.8333, 0.3603], ["N", 1.0, 0.3333, 0.3603], ["H", 0.3333, 1.0, 0.3387], ["H", 0.1667, 0.1667, 0.3387], ["H", 0.3333, 0.5, 0.3387], ["H", 0.5, 0.8333, 0.3387], ["H", 0.6667, 0.6667, 0.3387], ["H", 0.6667, 0.1667, 0.3387], ["H", 0.8333, 0.5, 0.3387], ["H", 0.0, 0.8333, 0.3387], ["H", 1.0, 0.3333, 0.3387], ["Ga", 0.0019, 0.4958, 0.9982], ["Ga", 0.1658, 0.8298, 0.007], ["Ga", 0.9978, 0.9942, 0.0005], ["Ga", 0.164, 0.3293, 0.9975], ["Ga", 0.3375, 0.6642, 0.0001], ["Ga", 0.3315, 0.1624, 0.9998], ["Ga", 0.4997, 0.4956, 0.9991], ["Ga", 0.6651, 0.8317, 0.9992], ["Ga", 0.494, 0.9937, 0.0002], ["Ga", 0.6709, 0.3295, 0.0001], ["Ga", 0.83, 0.6578, 0.0002], ["Ga", 0.8358, 0.1636, 0.0013], ["N", 0.1693, 0.6639, 0.0134], ["N", 0.3314, 0.9986, 0.0147], ["N", 0.1664, 0.164, 0.0131], ["N", 0.3327, 0.4946, 0.0128], ["N", 0.5003, 0.8316, 0.0137], ["N", 0.5019, 0.3288, 0.0129], ["N", 0.663, 0.6641, 0.0133], ["N", 0.8303, 0.9949, 0.0143], ["N", 0.6639, 0.1598, 0.0129], ["N", 0.836, 0.4947, 0.0139], ["N", 0.9973, 0.8263, 0.0144], ["N", 0.0024, 0.3314, 0.0141], ["Ga", 0.1667, 0.6641, 0.0553], ["Ga", 0.3346, 0.0017, 0.0559], ["Ga", 0.1667, 0.1673, 0.0543], ["Ga", 0.333, 0.4983, 0.0542], ["Ga", 0.5007, 0.8332, 0.0548], ["Ga", 0.5007, 0.3333, 0.0544], ["Ga", 0.6655, 0.6665, 0.0545], ["Ga", 0.8323, 0.9991, 0.055], ["Ga", 0.6667, 0.1661, 0.0546], ["Ga", 0.8341, 0.4993, 0.0548], ["Ga", 0.998, 0.8326, 0.0557], ["Ga", 0.0012, 0.3334, 0.0547], ["N", 0.0, 0.5, 0.0685], ["N", 0.1667, 0.8333, 0.0685], ["N", 0.0, 0.0, 0.0685], ["N", 0.1667, 0.3333, 0.0685], ["N", 0.3333, 0.6667, 0.0685], ["N", 0.3333, 0.1667, 0.0685], ["N", 0.5, 0.5, 0.0685], ["N", 0.6667, 0.8333, 0.0685], ["N", 0.5, 0.0, 0.0685], ["N", 0.6667, 0.3333, 0.0685], ["N", 0.8333, 0.6667, 0.0685], ["N", 0.8333, 0.1667, 0.0685], ["Ga", 0.0, 0.5, 0.1099], ["Ga", 0.1667, 0.8333, 0.1099], ["Ga", 0.0, 0.0, 0.1099], ["Ga", 0.1667, 0.3333, 0.1099], ["Ga", 0.3333, 0.6667, 0.1099], ["Ga", 0.3333, 0.1667, 0.1099], ["Ga", 0.5, 0.5, 0.1099], ["Ga", 0.6667, 0.8333, 0.1099], ["Ga", 0.5, 0.0, 0.1099], ["Ga", 0.6667, 0.3333, 0.1099], ["Ga", 0.8333, 0.6667, 0.1099], ["Ga", 0.8333, 0.1667, 0.1099], ["N", 0.1667, 0.6667, 0.1235], ["N", 0.3333, 1.0, 0.1235], ["N", 0.1667, 0.1667, 0.1235], ["N", 0.3333, 0.5, 0.1235], ["N", 0.5, 0.8333, 0.1235], ["N", 0.5, 0.3333, 0.1235], ["N", 0.6667, 0.6667, 0.1235], ["N", 0.8333, 1.0, 0.1235], ["N", 0.6667, 0.1667, 0.1235], ["N", 0.8333, 0.5, 0.1235], ["N", 0.0, 0.8333, 0.1235], ["N", 1.0, 0.3333, 0.1235], ["Ga", 0.1667, 0.6667, 0.1649], ["Ga", 0.3333, 1.0, 0.1649], ["Ga", 0.1667, 0.1667, 0.1649], ["Ga", 0.3333, 0.5, 0.1649], ["Ga", 0.5, 0.8333, 0.1649], ["Ga", 0.5, 0.3333, 0.1649], ["Ga", 0.6667, 0.6667, 0.1649], ["Ga", 0.8333, 1.0, 0.1649], ["Ga", 0.6667, 0.1667, 0.1649], ["Ga", 0.8333, 0.5, 0.1649], ["Ga", 0.0, 0.8333, 0.1649], ["Ga", 1.0, 0.3333, 0.1649], ["N", 0.0, 0.5, 0.1784], ["N", 0.1667, 0.8333, 0.1784], ["N", 0.0, 0.0, 0.1784], ["N", 0.1667, 0.3333, 0.1784], ["N", 0.3333, 0.6667, 0.1784], ["N", 0.3333, 0.1667, 0.1784], ["N", 0.5, 0.5, 0.1784], ["N", 0.6667, 0.8333, 0.1784], ["N", 0.5, 0.0, 0.1784], ["N", 0.6667, 0.3333, 0.1784], ["N", 0.8333, 0.6667, 0.1784], ["N", 0.8333, 0.1667, 0.1784], ["Ga", 0.0, 0.5, 0.2198], ["Ga", 0.1667, 0.8333, 0.2198], ["Ga", 0.0, 0.0, 0.2198], ["Ga", 0.1667, 0.3333, 0.2198], ["Ga", 0.3333, 0.6667, 0.2198], ["Ga", 0.3333, 0.1667, 0.2198], ["Ga", 0.5, 0.5, 0.2198], ["Ga", 0.6667, 0.8333, 0.2198], ["Ga", 0.5, 0.0, 0.2198], ["Ga", 0.6667, 0.3333, 0.2198], ["Ga", 0.8333, 0.6667, 0.2198], ["Ga", 0.8333, 0.1667, 0.2198], ["N", 0.1667, 0.6667, 0.2334], ["N", 0.3333, 1.0, 0.2334], ["N", 0.1667, 0.1667, 0.2334], ["N", 0.3333, 0.5, 0.2334], ["N", 0.5, 0.8333, 0.2334], ["N", 0.5, 0.3333, 0.2334], ["N", 0.6667, 0.6667, 0.2334], ["N", 0.8333, 1.0, 0.2334], ["N", 0.6667, 0.1667, 0.2334], ["N", 0.8333, 0.5, 0.2334], ["N", 0.0, 0.8333, 0.2334], ["N", 1.0, 0.3333, 0.2334], ["H", 0.3333, 1.0, 0.2549], ["H", 0.1667, 0.1667, 0.2549], ["H", 0.3333, 0.5, 0.2549], ["H", 0.5, 0.8333, 0.2549], ["H", 0.6667, 0.6667, 0.2549], ["H", 0.6667, 0.1667, 0.2549], ["H", 0.8333, 0.5, 0.2549], ["H", 0.0, 0.8333, 0.2549], ["H", 1.0, 0.3333, 0.2549], ["Sn", 0.0932, 0.4885, 0.7589], ["Sn", 0.9514, 0.0149, 0.8282], ["Hf", 0.6602, 0.4702, 0.9371], ["O", 0.3286, 0.1484, 0.9603], ["O", 0.4944, 0.4614, 0.9599], ["Hf", 0.1861, 0.3081, 0.7101], ["Sn", 0.3558, 0.5046, 0.868], ["O", 0.4402, 0.7464, 0.7949], ["Hf", 0.1212, 0.1717, 0.7704], ["N", 0.7971, 0.5415, 0.8443], ["O", 0.6799, 0.8555, 0.6315], ["O", 0.3781, 0.895, 0.8493], ["O", 0.2511, 0.8995, 0.7897], ["N", 0.853, 0.089, 0.8537], ["Sn", 0.6737, 0.6163, 0.8317], ["O", 0.3546, 0.6657, 0.9613], ["O", 0.3459, 0.1734, 0.6331], ["N", 0.6567, 0.3546, 0.6355], ["O", 0.7019, 0.1398, 0.7411], ["O", 0.0575, 0.3434, 0.6869], ["O", 0.4407, 0.9586, 0.9626], ["Sn", 0.3246, 0.3129, 0.9358], ["O", 0.7434, 0.4706, 0.7464], ["O", 0.4412, 0.1772, 0.682], ["O", 0.9858, 0.9881, 0.6309], ["O", 0.4879, 0.6368, 0.7405], ["O", 0.5, 0.0022, 0.6337], ["O", 0.3305, 0.4712, 0.9104], ["O", 0.481, 0.2889, 0.9175], ["O", 0.3294, 0.664, 0.6333], ["O", 0.7885, 0.4273, 0.9093], ["Sn", 0.1815, 0.5027, 0.6536], ["Sn", 0.5421, 0.1204, 0.7114], ["O", 0.9995, 0.1623, 0.735], ["Sn", 0.8644, 0.1997, 0.7131], ["O", 0.6251, 0.554, 0.6835], ["Sn", 0.2836, 0.7901, 0.7121], ["Sn", 0.0612, 0.9386, 0.705], ["O", 0.111, 0.7063, 0.8402], ["Hf", 0.3002, 0.7765, 0.8152], ["O", 0.943, 0.7796, 0.7326], ["Sn", 0.8145, 0.8012, 0.9418], ["O", 0.1629, 0.327, 0.8611], ["O", 0.3612, 0.4082, 0.6862], ["O", 0.39, 0.9624, 0.7365], ["Hf", 0.7168, 0.7157, 0.6548], ["N", 0.1351, 0.1285, 0.6885], ["Hf", 0.9909, 0.1297, 0.9384], ["N", 0.181, 0.8598, 0.6848], ["N", 0.801, 0.6343, 0.9617], ["O", 0.7287, 0.6324, 0.9082], ["Hf", 0.9532, 0.5474, 0.8179], ["O", 0.8203, 0.1697, 0.6339], ["O", 0.0885, 0.0033, 0.8531], ["Hf", 0.0068, 0.7091, 0.6547], ["Hf", 0.9047, 0.5768, 0.7239], ["Hf", 0.4931, 0.8386, 0.9334], ["N", 0.1506, 0.5648, 0.7991], ["Hf", 0.3839, 0.0977, 0.7711], ["O", 0.8587, 0.178, 0.9627], ["Sn", 0.8541, 0.5939, 0.8842], ["O", 0.5133, 0.2327, 0.7407], ["O", 0.9352, 0.3983, 0.7299], ["N", 0.1198, 0.6745, 0.7402], ["O", 0.3431, 0.4696, 0.8198], ["O", 0.4709, 0.937, 0.6864], ["Hf", 0.6491, 0.9798, 0.661], ["Sn", 0.4837, 0.6104, 0.7004], ["Sn", 0.237, 0.7741, 0.8773], ["O", 0.8474, 0.678, 0.6293], ["O", 0.2751, 0.9725, 0.9035], ["Sn", 0.8152, 0.3507, 0.6548], ["O", 0.5584, 0.1767, 0.7929], ["Sn", 0.3379, 0.0054, 0.6552], ["N", 0.0233, 0.4906, 0.9591], ["O", 0.1609, 0.1608, 0.912], ["O", 0.653, 0.8317, 0.9586], ["Sn", 0.4969, 0.3597, 0.6579], ["O", 0.045, 0.2102, 0.8062], ["N", 0.974, 0.9729, 0.9619], ["O", 0.8667, 0.1736, 0.9106], ["O", 0.9693, 0.3963, 0.8441], ["O", 0.8452, 0.0505, 0.6812], ["N", 0.1648, 0.3236, 0.9566], ["O", 0.5788, 0.8037, 0.899], ["O", 0.039, 0.4296, 0.9057], ["Sn", 0.1401, 0.4062, 0.8227], ["O", 0.0439, 0.7528, 0.8932], ["Sn", 0.7511, 0.9211, 0.8793], ["O", 0.9051, 0.7969, 0.6768], ["Hf", 0.4278, 0.5753, 0.7808], ["O", 0.294, 0.7227, 0.9137], ["N", 0.1607, 0.3272, 0.6347], ["Sn", 0.7059, 0.2964, 0.7658], ["O", 0.8887, 0.3893, 0.7861], ["O", 0.5564, 0.0287, 0.9155], ["N", 0.7186, 0.1962, 0.685], ["O", 0.6947, 0.3285, 0.9602], ["O", 0.2954, 0.6198, 0.6929], ["Hf", 0.1942, 0.5255, 0.9356], ["Sn", 0.4308, 0.0903, 0.9308], ["O", 0.8967, 0.5409, 0.6828], ["Sn", 0.062, 0.836, 0.7696], ["N", 0.8981, 0.9305, 0.9072], ["Hf", 0.8656, 0.3361, 0.937], ["O", 0.7759, 0.8219, 0.8428], ["O", 0.176, 0.8479, 0.6303], ["O", 0.9354, 0.6711, 0.7904], ["O", 0.5446, 0.544, 0.8637], ["N", 0.2191, 0.3944, 0.7548], ["O", 0.5335, 0.532, 0.6331], ["O", 0.2769, 0.6226, 0.8569], ["N", 0.0064, 0.5149, 0.6369], ["O", 0.3051, 0.2136, 0.7832], ["Hf", 0.0979, 0.9745, 0.8926], ["O", 0.6055, 0.5932, 0.7936], ["Sn", 0.0204, 0.1456, 0.655], ["Sn", 0.9679, 0.2751, 0.8753], ["O", 0.6143, 0.7916, 0.6816], ["O", 0.1614, 0.021, 0.7456], ["O", 0.9979, 0.9674, 0.7902]]}, "definitions": "The barrier for holes is the channel's valence edge less the insulator's, and that for electrons is the insulator's conduction edge less the channel's. By our own rule, the glass's valence edge passes over one filled level for every 20 anions, which in oxides usually puts it 0.2 to 0.7 eV under the highest, and with nitrogen can put it further. Its conduction edge passes over up to as many empty levels that are spread over fewer than ten atoms.", "notes_on_the_results": {"known_limit": "Against 12 measured cases on GaN and SiC, ten of this method's conduction edges were within about 0.8 eV, as often high as low. MgO's was about 3 eV too low, and that of an oxide of Al and Ti 1.5 eV too high. So a change in the barrier for electrons between insulators was no better than predicting none. "}, "run_times": ["r²SCAN and HSE06 on the channel's crystal (4 atoms): 11 s on 16 vCPUs (Intel Xeon).", "melt, quench and vibrations of the glass with PET-MAD, 6 runs (107 atoms): 2,401 to 2,571 s each on 4 vCPUs (AMD EPYC).", "r²SCAN relaxation of the glass in the DFT code, 6 runs (107 atoms): 187 to 703 s each on 16 vCPUs (Intel Xeon).", "levels of the glass in the DFT code, once with HSE06 and twice with dielectric-dependent PBE0, 6 runs (107 atoms): 375 to 945 s each on 16 vCPUs (AMD EPYC, Intel Xeon).", "melt and quench of the insulator on the channel with PET-MAD, 10 runs (289 atoms): 753 to 5,205 s each on 16 vCPUs (AMD EPYC, Intel Xeon).", "r²SCAN relaxation of the stack in the DFT code, 10 runs (379 atoms): 431 to 2,331 s each on 16 vCPUs (AMD EPYC, Intel Xeon)."]}